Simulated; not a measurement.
{"formula": "Y2Zn6In", "space_group": "P-3m1", "property": "electric field gradients and quadrupole couplings", "method": {"name": "r²SCAN", "program": "dft", "known_error": "In our tests on 74 crystals, 83 quadrupole couplings of various elements lay typically 10% from the measured ones, and within 25% four times in five, though small ones can be far off."}, "notes": ["The gradients are for atoms at rest. Vzz is the tensor's principal value of largest size. A coupling is the size of eQVzz/h, for the isotope's tabulated quadrupole moment Q (Stone, IAEA, INDC(NDS)-0833, 2021).", "Spin–orbit coupling is left out, which can move the gradients at and beside In. In our tests it moved some heavy elements' by next to nothing, and Bi's in Bi₂Se₃ by over half."], "caution": "Some of these results are doubtful; see the notes after them.", "values": {"sites": {"Y": {"Vzz_1e21_V_per_m2": null}, "Zn": {"Vzz_1e21_V_per_m2": 2.54, "asymmetry": 0.64, "isotope": "67Zn", "quadrupole_coupling_size_MHz": 7.51, "highest_NQR_line_MHz": 2.11}, "In": {"Vzz_1e21_V_per_m2": 4.08, "asymmetry": 0.0, "Vzz_axis": "along c", "isotope": "115In", "quadrupole_coupling_size_MHz": 76.1, "highest_NQR_line_MHz": 12.7}}}, "structure": {"cell": {"a": 5.761, "c": 5.831}, "sites": [["Y", "2d", "1/3", "2/3", 0.1509], ["Zn", "6i", 0.1836, 0.8164, 0.6512], ["In", "1a", 0, 0, 0]], "relaxed_in": "r²SCAN", "starting_structure": "a calculated one from the Alexandria database"}, "ground_state": {"method": "r²SCAN", "program": "dft", "energy_above_hull_meV_per_atom": 79, "magnetic_order": "none"}, "notes_on_the_results": {"notes": ["In 10²¹ V/m², Vzz comes out as +0.34 (asymmetry 0.00) at Y. That isn't given as a value, since it changes much with the k-points.", "By Löwdin's projections, In's p orbital along the axis of Vzz holds 1.07 electrons, and the two across it 1.12 each on average. These counts move charge from anions to cations, so they compare only between sites with like neighbours, and to about 0.03 electron. In our tests an imbalance of under 0.2 electron followed the gradient poorly.", "At Zn, a coarser mesh of k-points may change the gradient by up to a quarter, or by 0.04 × 10²¹ V/m² where it is small."]}, "run_times": {"this_property": ["r²SCAN single point with electric field gradients, 2 runs (9 atoms): 9 s (11×11×11 k-mesh) and 19 s (14×14×14 k-mesh) on 16 vCPUs (AMD EPYC).", "r²SCAN single point (9 atoms, 675 k-points): 22 s on 4 vCPUs (AMD EPYC).", "Together these used 8.9 vCPU-minutes."]}}